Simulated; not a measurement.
{"formula": "Rb2AuCl", "space_group": "Cmcm", "property": "effective masses", "method": {"name": "r²SCAN+rVV10 without spin–orbit coupling or phonons, as the bare bands' conductivity masses, averaged over each edge's carriers at 300 K", "program": "The DFT code and BoltzTraP2 26.3.1", "known_error": "In our tests against HSE06 with spin–orbit coupling, r²SCAN's mean masses were 8% off for the electrons of 12 semiconductors and 13% off for the holes of nine, which were mostly too light."}, "notes": ["A carrier's mass is the harmonic mean over directions.", "The distance to the next band is the least at one k-point, among the states within 0.1 eV of the edge.", "Spin–orbit coupling on its heavy atoms can change the masses markedly.", "Values are capped at 50 mₑ. A heavier mass is only rough, and the interpolation's noise can make it far too light.", "Coordinates of k are in the reciprocal axes of the conventional cell."], "caution": "The crystal's structure or ground state is in some doubt; see the notes after the results.", "structure": {"cell": {"a": 4.68, "b": 25.673, "c": 4.7}, "sites": [["Rb", "4c", 0, 0.0663, 0.25], ["Rb", "4c", 0, 0.3168, 0.25], ["Au", "4c", 0, 0.4661, 0.25], ["Cl", "4c", 0, 0.1903, 0.25]], "relaxed_in": "r²SCAN+rVV10", "starting_structure": "a calculated one from the Alexandria database"}, "values": {"electron_mass_mₑ": 0.57, "electron_masses_by_direction_mₑ": {"along a": 0.3, "along c": 0.51, "along b": "over 50"}, "electron_density_of_states_mass_mₑ": 1.2, "effective_density_of_conduction_states_at_300_K_per_cm3": 3.2e+19, "conduction_bottom_at": "zone-boundary point k = (0.5, 0.5, 0)", "distance_to_the_next_conduction_band_eV": 1.6, "hole_mass_mₑ": 0.82, "hole_masses_by_direction_mₑ": {"along a": 0.41, "along c": 0.81, "along b": "over 50"}, "hole_density_of_states_mass_mₑ": 1.5, "effective_density_of_valence_states_at_300_K_per_cm3": 4.6e+19, "valence_top_at": "zone-boundary point k = (0.5, 0.5, 0)", "distance_to_the_next_valence_band_eV": 2.07}, "ground_state": {"method": "r²SCAN+rVV10", "program": "dft", "energy_above_hull_meV_per_atom": 17, "magnetic_order": "none"}, "notes_on_the_results": {"notes": ["Electrons, whose edge lies at the zone-boundary point k = (0.5, 0.5, 0): 0.30 mₑ along a, 0.51 along c and 540 along b, with a harmonic mean of 0.57. Their density-of-states mass, with all bands and valleys, is 1.18 mₑ. At the edge's own wavevector, the next band lies 1.64 eV higher. Among the states within 0.1 eV of the edge, that vertical distance falls to about 1.60 eV.", "Holes, whose edge lies at the zone-boundary point k = (0.5, 0.5, 0): 0.41 mₑ along a, 0.81 along c and 340 along b, with a harmonic mean of 0.82. Their density-of-states mass, with all bands and valleys, is 1.50 mₑ. At the edge's own wavevector, the next band lies 2.26 eV lower. Among the states within 0.1 eV of the edge, that vertical distance falls to about 2.07 eV.", "The remaining notes are on the crystal's structure and ground state.", "In our tests on compounds of Rh, Ir, Pd, Pt or Au with oxygen or a halogen, so narrow a gap in r²SCAN+rVV10 was typically 45 to 65% narrower than HSE06's, which may itself be too wide."]}, "run_times": {"this_property": ["r²SCAN+rVV10 single point with band energies, 2 runs (8 atoms, 80 k-points): 12 s (bands at 2 k-points) and 16 s (bands at 50 k-points) on 4 vCPUs (Intel Xeon).", "r²SCAN+rVV10 single point with band energies, 4 runs (8 atoms, 80 k-points): from 7 s (bands at 177 k-points) to 15 s (bands at 320 k-points) on 16 vCPUs (Intel Xeon), summing to 44 s.", "BoltzTraP2, band interpolation and Boltzmann transport (8 atoms, 2 bands, 331 irreducible k-points): 4 s on 4 vCPUs (AMD EPYC).", "Together these used 14 vCPU-minutes."]}}